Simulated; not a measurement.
{"material": "amorphous Al₆₆Si₃₄ oxide", "family": "silicate glasses and oxynitrides", "design": {"base": "Al", "second": "Si", "second_percent": 34, "third": null, "third_percent": 0, "fourth": null, "fourth_percent": 0, "nitrogen": 0}, "nominal_atomic_percent": {"Al": 24.72, "O": 62.55, "Si": 12.73}, "method": "One cell of this glass, which learned potentials quenched from the melt and DFT then relaxed. One cell's values scatter about the glass's. Springs kept the hot anions from pairing. So fast a quench leaves more disorder than a real glass has, and the composition may really crystallise or unmix. VASP then calculated the cells in r²SCAN+rVV10 at one k-point, without spin. A cell counts as relaxed if no force is over 0.15 eV/Å. A learned potential proposes how the ions follow a strain or a field, and directions in which it slides are pinned. That can leave one cell's modulus a fifth too high. The moduli are Voigt's averages, an upper bound. Neighbours are counted within 1.32 times the cation's usual distance to its three nearest anions, and their means are over the cations. The mean bond length averages each kind of bond's median. The formation energy is from the elements' crystals and molecules, whose runs had their own cutoff and k-meshes, with no correction. The electrons' responses are plain r²SCAN's. The spectrum is of independent electrons on a finer mesh, with the empty bands raised by HSE06's shift. Tauc's line is fitted where α is 30,000 to 200,000 per cm, and no gap is given where it ends well below the cells' lowest transitions. The index is at 633 nm, from ε∞ in a finite field, with that spectrum's dispersion.", "check_against_measurements": {"summary": "Against measurements on dense films and bulk glasses of oxides and oxynitrides, this method's mean error, and its root-mean-square error in a change, were: density 1% low and 5% (45 cases); Young's modulus 18% low and 21% (29 cases); index 1% high and 3% (34 cases); dielectric constant κ 3% low and 37% (76 cases); Tauc gap 13% low and 23% (31 cases, and 1 with no value). Over amorphous materials of all sorts, they were 1% high and 2% for 50 bond lengths, and 1% high and 13% for 53 coordination numbers. No formation energy or thermal conductivity was compared.", "properties": {"density": {"bar": "met", "least_change_taken_as_resolved": "12%"}, "Young's modulus": {"bar": "missed, with an error in a change of 21% (23% among films), against a bar of 11% and 64% for predicting no change", "least_change_taken_as_resolved": "26%"}, "refractive index": {"bar": "missed, with an error in a change of 4.1% among films, against a bar of 3.5% and 19% for predicting no change", "least_change_taken_as_resolved": "7%"}, "dielectric constant κ": {"bar": "missed, with an error in a change of 37% (45% among films), against a bar of 15% and 90% for predicting no change", "least_change_taken_as_resolved": "57%"}, "Tauc gap": {"bar": "missed, with an error in a change of 23%, against a bar of 9% and 39% for predicting no change", "least_change_taken_as_resolved": "26%"}, "mean bond length": {"bar": "missed, with an error in a change of 2.7% among films, against a bar of 2% and 22% for predicting no change", "least_change_taken_as_resolved": "4%"}, "mean coordination number": {"bar": "missed, with an error in a change of 13% (15% among films), against a bar of 10% and 69% for predicting no change", "least_change_taken_as_resolved": "17%"}}}, "atoms_in_the_cell": {"Al": 24, "O": 62, "Si": 13}, "density_g_per_cm3": 2.864, "youngs_modulus_gpa": 119.481, "mean_coordination": 4.297, "mean_bond_length_angstrom": 1.748, "formation_energy_ev_per_atom": -3.1, "static_dielectric_constant": 6.977, "refractive_index": 1.61, "tauc_gap_ev": 5.975, "bulk_modulus_gpa": 89.214, "shear_modulus_gpa": 46.79, "electronic_dielectric_constant": 2.559, "hse06_gap_between_levels_at_gamma_ev": 5.667, "failures": [], "structure_from_the_learned_potential": {"cubic_cell_side_angstrom": 10.523, "positions_angstrom": {"Al": [[5.066, 0.255, 2.759], [7.962, 7.282, 8.959], [10.5, 6.026, 3.708], [8.741, 1.448, 3.718], [5.477, 1.44, 7.893], [3.011, 8.036, 1.006], [9.858, 5.957, 6.683], [1.887, 10.205, 2.821], [5.789, 6.46, 0.372], [4.776, 5.294, 4.236], [9.444, 10.031, 8.73], [2.006, 9.44, 9.472], [6.712, 9.625, 7.385], [8.379, 7.602, 2.049], [5.295, 3.116, 0.144], [1.158, 8.598, 6.877], [7.659, 4.536, 0.659], [2.948, 2.028, 1.366], [7.77, 7.075, 5.5], [8.422, 1.75, 6.77], [0.421, 3.418, 1.857], [3.121, 5.07, 1.591], [10.347, 5.711, 0.623], [0.529, 7.148, 9.111]], "O": [[10.455, 2.841, 9.121], [6.351, 7.421, 9.599], [2.165, 3.461, 7.991], [7.362, 8.821, 5.847], [3.575, 9.414, 10.492], [0.74, 5.341, 9.412], [7.825, 2.889, 3.732], [0.348, 8.979, 8.694], [5.386, 1.907, 3.141], [2.634, 8.528, 2.748], [5.716, 10.099, 1.251], [8.358, 6.676, 7.292], [3.32, 0.531, 2.327], [6.82, 2.986, 1.275], [5.814, 4.787, 0.067], [2.659, 8.876, 7.891], [0.441, 4.292, 3.683], [2.312, 3.189, 5.382], [6.262, 6.205, 5.51], [1.113, 0.314, 4.177], [4.224, 6.858, 7.194], [9.477, 6.961, 9.981], [2.739, 8.479, 5.582], [5.858, 4.546, 3.135], [0.658, 6.973, 7.294], [0.028, 9.561, 6.058], [1.428, 6.778, 4.253], [4.418, 4.618, 5.814], [9.479, 0.876, 7.772], [1.221, 2.243, 0.641], [3.736, 3.586, 0.965], [10.426, 4.397, 7.034], [9.659, 1.301, 2.233], [4.314, 1.489, 0.128], [6.013, 5.113, 7.934], [1.883, 2.643, 2.773], [9.345, 6.287, 5.019], [5.593, 0.013, 9.009], [7.609, 7.871, 3.658], [1.716, 0.622, 9.317], [4.204, 6.938, 4.039], [8.081, 4.546, 9.451], [9.581, 1.498, 5.31], [4.013, 1.834, 7.102], [5.075, 9.332, 6.843], [8.803, 9.217, 1.447], [7.37, 6.321, 1.3], [9.911, 6.682, 2.185], [9.791, 0.505, 10.289], [0.843, 9.97, 1.462], [1.737, 7.769, 10.337], [4.032, 6.589, 1.085], [6.047, 2.756, 8.99], [8.025, 9.061, 8.495], [1.476, 1.203, 6.629], [6.871, 0.835, 6.937], [1.37, 5.045, 1.365], [7.789, 3.322, 7.087], [9.457, 4.233, 1.165], [5.451, 9.592, 3.968], [7.855, 0.005, 3.832], [3.165, 4.742, 3.38]], "Si": [[7.064, 3.966, 8.356], [0.552, 1.564, 9.842], [9.821, 10.441, 1.363], [5.233, 5.678, 6.678], [4.893, 10.47, 10.464], [2.785, 7.594, 4.151], [1.997, 3.742, 3.954], [6.991, 9.291, 4.285], [6.458, 3.073, 2.916], [0.696, 4.056, 8.375], [2.565, 2.416, 6.792], [0.413, 0.536, 5.604], [3.854, 8.38, 6.876]]}}, "structure_relaxed_by_dft": {"cubic_cell_side_angstrom": 10.515, "positions_angstrom": {"Al": [[5.06, 0.256, 2.761], [7.954, 7.281, 8.96], [10.483, 6.014, 3.704], [8.739, 1.46, 3.718], [5.479, 1.442, 7.884], [3.011, 8.026, 1.002], [9.843, 5.95, 6.68], [1.887, 10.199, 2.818], [5.779, 6.452, 0.374], [4.772, 5.295, 4.226], [9.436, 10.026, 8.724], [2.01, 9.432, 9.462], [6.706, 9.62, 7.389], [8.373, 7.598, 2.048], [5.292, 3.109, 0.145], [1.151, 8.598, 6.875], [7.654, 4.53, 0.665], [2.941, 2.025, 1.356], [7.766, 7.072, 5.493], [8.421, 1.756, 6.761], [0.412, 3.405, 1.857], [3.118, 5.064, 1.588], [10.341, 5.708, 0.626], [0.528, 7.151, 9.102]], "O": [[10.442, 2.844, 9.116], [6.336, 7.411, 9.586], [2.171, 3.454, 7.996], [7.36, 8.818, 5.852], [3.58, 9.401, 10.482], [0.73, 5.344, 9.404], [7.816, 2.897, 3.741], [0.348, 8.979, 8.684], [5.381, 1.903, 3.153], [2.627, 8.52, 2.738], [5.724, 10.097, 1.254], [8.347, 6.673, 7.292], [3.319, 0.529, 2.317], [6.818, 2.971, 1.275], [5.816, 4.78, 0.074], [2.655, 8.866, 7.887], [0.434, 4.28, 3.675], [2.302, 3.186, 5.384], [6.252, 6.206, 5.506], [1.111, 0.313, 4.172], [4.202, 6.841, 7.184], [9.469, 6.96, 9.975], [2.729, 8.472, 5.574], [5.847, 4.546, 3.12], [0.652, 6.968, 7.286], [0.015, 9.549, 6.048], [1.421, 6.768, 4.242], [4.413, 4.608, 5.798], [9.475, 0.88, 7.766], [1.222, 2.24, 0.638], [3.738, 3.579, 0.967], [10.428, 4.392, 7.02], [9.652, 1.314, 2.228], [4.313, 1.484, 0.122], [5.997, 5.1, 7.928], [1.888, 2.635, 2.77], [9.33, 6.275, 5.016], [5.602, 0.011, 8.995], [7.613, 7.87, 3.659], [1.726, 0.623, 9.308], [4.199, 6.936, 4.033], [8.079, 4.55, 9.448], [9.577, 1.507, 5.308], [4.018, 1.827, 7.087], [5.074, 9.314, 6.84], [8.791, 9.213, 1.449], [7.363, 6.32, 1.301], [9.902, 6.678, 2.182], [9.785, 0.506, 10.276], [0.843, 9.967, 1.46], [1.736, 7.767, 10.325], [4.029, 6.58, 1.083], [6.05, 2.748, 8.987], [8.017, 9.059, 8.498], [1.475, 1.194, 6.631], [6.869, 0.838, 6.924], [1.368, 5.036, 1.358], [7.793, 3.329, 7.082], [9.444, 4.232, 1.169], [5.449, 9.584, 3.967], [7.861, 0.012, 3.84], [3.162, 4.738, 3.376]], "Si": [[7.061, 3.965, 8.353], [0.556, 1.563, 9.827], [9.811, 10.438, 1.36], [5.224, 5.668, 6.67], [4.896, 10.456, 10.452], [2.777, 7.588, 4.141], [1.996, 3.734, 3.952], [6.991, 9.288, 4.289], [6.45, 3.071, 2.916], [0.698, 4.057, 8.37], [2.565, 2.409, 6.792], [0.409, 0.536, 5.6], [3.845, 8.369, 6.868]]}}, "run_times": ["melt and quench on the learned potential PET-MAD-S 1.6 (with VASP's single points, to correct its pressure), 4 runs (96 to 104 atoms): 2,760 to 6,846 s each on 4 vCPUs (AMD EPYC, Intel Xeon).", "r²SCAN+rVV10 relaxation in VASP, 6 runs (96 to 104 atoms): 166 to 361 s each on 16 vCPUs (AMD EPYC, Intel Xeon).", "r²SCAN response to a field in VASP, 4 runs (96 to 104 atoms): 445 to 1,262 s each on 16 vCPUs (AMD EPYC, Intel Xeon).", "r²SCAN+rVV10 force constants in VASP, 4 runs (96 to 104 atoms): 507 to 585 s each on 16 vCPUs (AMD EPYC).", "r²SCAN+rVV10 elastic constants in VASP, 6 runs (96 to 104 atoms): 587 to 1,052 s each on 16 vCPUs (AMD EPYC, Intel Xeon).", "HSE06 levels in VASP, 4 runs (96 to 104 atoms): 91 to 320 s each on 16 vCPUs (AMD EPYC, Intel Xeon).", "r²SCAN optical spectrum in VASP, 4 runs (96 to 104 atoms): 332 to 677 s each on 16 vCPUs (AMD EPYC).", "melt and quench on the learned potential PET-MAD-S 1.6, 2 runs (96 atoms): 2,805 to 2,963 s each on 4 vCPUs (Intel Xeon)."]}